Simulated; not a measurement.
{"formula": "Ca2GaBr", "space_group": "P2_1/m", "property": "optical response and colour of a metal", "method": {"name": "r²SCAN+rVV10", "program": "dft", "known_error": "In our tests on 21 metals, its reflectance near 633 nm missed the measured one by 4 percentage points in the median, but by 19 to 28 in copper, TiN and AuAl₂, and in an earlier test by 38 in VN."}, "notes": ["The spectrum is that of independent particles, without local fields or spin–orbit coupling. The free electrons' damping isn't calculated, but taken as 0.1 eV. The transitions between bands are smeared by 0.1 eV, and their lifetimes, which would smooth peaks and dips, are left out.", "A reflectance is a flat surface's at normal incidence, and the colour is that of its mirror reflection in daylight. They and ε are means over polarisations. The film is free-standing and has that mean ε, and the sunlight is AM1.5G. The sphere is far smaller than the wavelength, and a value for a range is a mean over photon energy."], "caution": "The crystal's structure or ground state is in some doubt; see the notes after the results.", "values": {"unscreened_plasma_energy_of_free_electrons_eV": null, "polarisation_of_plasmon_and_onset": "none, as they are those of the mean ε", "lowest_plasmon_eV": null, "interband_onset_eV": null, "reflectance_percent": {"450 nm": 38, "550 nm": 41, "633 nm": 42, "650 nm": 42}, "permittivity_at_633_nm": {"ε1": 4.1, "ε2": 13}, "interband_ε2": {"0.5 eV": 13, "0.75 eV": 9.6, "1 eV": 9.6, "1.25 eV": 15, "1.5 eV": 14, "2 eV": 12, "3 eV": 7.6, "5 eV": 3.8}, "colour_CIELAB": {"L*": 70, "a*": 0, "b*": 3, "C*": 3}, "sunlight_absorbed_by_an_opaque_piece_percent": 59, "daylight_through_a_10_nm_film_percent": 39, "width_of_hyperbolic_range_eV": 0.0, "absorption_of_a_small_sphere_in_water_um2_per_um3": {"400 to 700 nm": 23, "700 to 1350 nm": 5.1}, "mean_interband_ε2_from_800_to_2500_nm": 12}, "structure": {"cell": {"a": 5.963, "b": 4.219, "c": 8.726, "beta": 101.65}, "sites": [["Ca", "2e", 0.17, 0.25, 0.1467], ["Ca", "2e", 0.3128, 0.25, 0.7032], ["Ga", "2e", 0.6332, 0.25, 0.0487], ["Br", "2e", 0.7766, 0.25, 0.5842]], "relaxed_in": "r²SCAN+rVV10", "starting_structure": "a guess, made by putting other elements into another crystal's structure, and relaxing or resizing it with learned potentials"}, "ground_state": {"method": "r²SCAN+rVV10", "program": "dft", "energy_above_hull_meV_per_atom": 0, "magnetic_order": "none"}, "notes_on_the_results": {"notes": ["In this method it is a semimetal, whose few free carriers depend on how the Fermi level is smeared. Their plasma energy comes out about 0.4 eV (0.5 along b, 0.4 at 26° from a and 0.3 at 38° from c), which is too rough to count as a value, and the plasmon gets none either.", "Up to 8 eV, the mean ε₂ of the transitions between bands has local peaks of 14 at 0.6 eV, 15 at 1.3 eV and 4.0 at 7.1 eV. It is already over 1 at 0.3 eV, the lowest energy that is looked at, so no onset is given.", "At 633 nm, by axis, ε is 0.04 + 10i along b, 2.4 + 16i at 18° from a and 9.8 + 12i at 30° from c. Depending on the polarisation, the reflectance runs from 36 to 48%, a contrast of 12 points.", "The absorption of a small sphere of it in water has no strong, clear peak between 0.5 and 5 eV, but rises to 57 μm² per μm³ by 5 eV. The sphere's plasmon needs ε₁ near −3.5 and a small ε₂.", "From 1.97 eV to 4.48 eV, ε₁ is negative for one polarisation and positive for another, and that is the widest of several such stretches. But to count as hyperbolic it has to be larger in size than ε₂ in both, and no such range is 0.05 eV wide. Within that stretch it comes nearest at 2.59 eV, where ε is −4.2 + 10i nearly perpendicular to the bc plane and 5.2 + 13i at 3° from c.", "The remaining notes are on the crystal's structure and ground state.", "The ground state's bands, in r²SCAN+rVV10, touch or overlap only slightly, and that functional can close a real gap."]}, "run_times": {"this_property": ["r²SCAN+rVV10 single point with independent-particle optics (8 atoms, 280 k-points, 140-point k-mesh for the optics, 120 bands, k·p interpolation between the k-points): 37 s on 16 vCPUs (Intel Xeon)."]}}